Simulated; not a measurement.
{"formula": "La2Co2In", "space_group": "Immm", "property": "altermagnetism and spin splitting", "method": {"name": "r²SCAN", "program": "dft", "known_error": "Its classing of a given order agreed with a second analysis for all 137 antiferromagnets in our tests, so it is as sure as the calculated order and structure."}, "notes": ["The remaining notes are on the crystal's structure and ground state.", "r²SCAN puts the magnetic metals Cr, Fe and Co too low in energy beside many of their compounds, so one that has been made can seem unstable, most of all where that element is among its competing phases.", "r²SCAN can give a metal moments that are too large, or that the real one lacks, and can choose the wrong order."], "caution": "The crystal's structure or ground state is in some doubt; see the notes after the results.", "structure": {"cell": {"a": 4.276, "b": 5.771, "c": 9.371}, "sites": [["La", "4i", 0, 0, 0.3023], ["Co", "4g", 0, 0.3091, 0], ["In", "2b", 0, 0.5, 0.5]], "relaxed_in": "r²SCAN", "starting_structure": "a guess, made by putting other elements into a known structure and scaling its cell"}, "values": {"is_altermagnet": false, "largest_spin_moment_within_a_sphere_μB": 1.49}, "ground_state": {"method": "r²SCAN", "program": "dft", "energy_above_hull_meV_per_atom": 153, "magnetic_order": "antiferromagnetic", "kind_of_order_is_decided_in_this_method": false}, "notes_on_the_results": {"notes": ["In the calculated order, spins are parallel out to 2.20 Å, and opposed in all of the Co–Co pairs at 3.57 Å and in all at 4.28 Å. The real crystal's pattern can be another.", "It isn't an altermagnet, since a translation takes one spin's atoms to the other's, which makes the two spins' bands the same at every k-point. None of the orders that were searched is one.", "The remaining notes are on the crystal's structure and ground state.", "Another structure of this formula, one from Alexandria in space group Cmmm, lies 91 meV per atom below the crystal.", "The magnetic order is undecided, since the lowest states are too close to rank with confidence.", "In its magnetic order, a distortion strains the crystal by up to 1.1% and shifts atoms by up to 0.04 Å, which is averaged out in the structure that is given."]}}